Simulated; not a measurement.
{"film": "amorphous In₂O₃", "defect": "an added water molecule", "series": "Water molecules in amorphous In₂O₃, from site to site", "method": "Plane-wave PAW DFT in our DFT code, at the one k-point (¼, ¼, ¼) and at the film's own fixed lattice. r²SCAN found the structures, with the middle of a smooth cutoff at 330 eV in the searches and then at 540 eV. HSE06, DD-PBE0 and HISS are single points at those structures, at 510 eV. DD-PBE0 has 1/ε∞ = 0.243 of exact exchange, by the film's calculated ε∞, and HISS is a double range-separated hybrid. An even number of electrons was relaxed without spin, and then tested for a lower magnetic state in r²SCAN, but not in the hybrids. \"HSE06, relaxed\" is no single point, but has each structure converged again in HSE06. At each charge DFT relaxed starting structures about the site. Where a first round of those gave a form of the wanted sort, with an even number of electrons, a learned potential proposed more. The lowest form of that sort was taken, which needn't be the lowest in the cell. Where hops were searched, it then settled, step by step, into any lower minimum that it reaches with its charge kept, either over less than 0.2 eV or, if that minimum is no hop away, by a way no higher than its lowest hop. The film wasn't annealed about it. Only the neutral molecule was searched, whole or split into two hydroxyls. For those, each H in turn was also tried on every O within 6 Å of the chosen one, so they needn't be neighbours. The first starts lay within about 3.5 Å of the chosen O, and were followed wherever they relaxed to. No dispersion correction was added, which would lower a molecule's energy in the film. Its turning and rattling are treated as harmonic vibrations, which is crude in a wide void. A formation energy counts from the free molecule at rest. The edges are from a 2×2×2 mesh through Γ. Electrons that spread over more than a quarter of the atoms are the band's, and give no value. Atoms' charges and spins, lengths and harmonic wavenumbers are r²SCAN's, the last with all but the defect's own atoms held. A free energy adds the ideal gases, those atoms' modes and an O₂'s spin states, less the chosen O's three modes for each O of the film that those atoms include or replace, and no other change in the film's vibrations or edges. To see whether the glass itself had relaxed, each of r²SCAN's forms was undone and relaxed, which can miss a gain. A form one hop away wasn't, and may include one. It's the end of a hop that was recorded, and others may end lower. In, Ga and Zn count as bonded to O, F or N within 2.65, 2.35 and 2.5 Å, and to Cl within 0.35 more. Two anions are bonded within 2.1 Å, or 2.3 with Cl. A metal's count of O leaves out an added O₂. Its bond to O is broken or made if it passes that length by 0.15 Å on both sides. Coordinates are in Å from the middle of the defect's anions, or from the O that has most of a lone hole, as are a form's distances to the chosen site and to other forms. The film's change leaves out any atom that is added or taken out, with its bonds.", "film's_making": "The film is modelled by 7 cubic, periodic and stoichiometric cells of 180 atoms, with no surface and no hydrogen of their own. A learned potential cooled each from a melt, at 30 K/ps from 1,900 to 700 K, at no pressure. Most compositions were cooled more slowly, but those like this one then tend to crystallise. 5 more of this film's cells were dropped for beginning to crystallise. r²SCAN relaxed the cells to zero pressure, though a cube keeps a shear stress of about 1 GPa, and aged them: it put a vacancy (neutral, and +2) or a proton at each O, or a hydride beside each metal atom, relaxed, undid that and relaxed again, and kept any form that was over 0.04 eV lower with no O–O or metal–metal bond. A wider search can still find lower ones. A sputtered or ALD film isn't made so, and its structure may differ.", "known_errors": "At 30 sites of ten such defects in three compositions, r²SCAN's search was repeated with up to twice the starts and other random shakes. Of their 55 forms, 51 kept their energy within 0.05 eV. The other four differed by 0.3 to 0.5 eV (20 to 35% of r²SCAN's mean gap), two each way, so a search can miss a lower form. In cells four times as large, relaxed again in r²SCAN at the lower cutoff and with no new search, 55 formation energies moved by 0.13 eV, and 39 levels by 0.12 (root mean squares; both about 9% of that gap). Those of charged added O, of two holes and of two trapped electrons moved by up to 0.5. At the same structures, 16 r²SCAN levels differed in VASP by 0.04 eV, and 47 formation energies by 0.08 (root mean squares; 3 and 6% of that gap).", "lab_check": "No energy or level of this defect in an amorphous film was compared with a measurement, so those and their trends with composition are unchecked. In crystals, the enthalpies of making Zn(OH)₂, GaOOH and In(OH)₃ from their metals' oxides and water vapour were compared with measured ones, at 298 K and with r²SCAN's harmonic modes. HSE06's were 20% off (0.14 eV for each H₂O; a root mean square), within our bar of 0.2 eV, DD-PBE0's 19%, HISS's 18% and r²SCAN's 6%. HSE06's changes between metals were off by 97% of the measured changes (0.2 eV), which misses our bar of 50%, mostly as it binds GaOOH's water too weakly. The other hybrids' were about as far off, and r²SCAN's by 25%.", "cell": {"atoms": "In72 O108", "side_Å": 13.46, "film's_density_g/cm³": 6.77}, "site": "cell 3, site 151, an O that was chosen beside its cell's widest void", "cell's_gap_eV": {"r²SCAN": 0.95, "HSE06": 1.92, "DD-PBE0": 2.54, "HISS": 2.86, "HSE06, relaxed": 2.01}, "charges": [{"charge": "0", "starting_structures": "169", "it_is": "two hydroxyls", "its_anions": [{"atom": "O", "its_metals_(and_how_many_O_each_has)": "In at 2.19 Å (5 O), In at 2.20 Å (5 O), In at 2.62 Å (6 O)", "Bader_charge_e": -1.29}, {"atom": "O", "its_metals_(and_how_many_O_each_has)": "In at 2.21 Å (6 O), In at 2.23 Å (6 O)", "Bader_charge_e": -1.26}], "hydrogen": [{"nearest_O_Å": 0.969, "next_O_Å": 2.22, "between_those_O_Å": 3.03, "nearest_O's_metals": "In at 2.21 Å (6 O), In at 2.23 Å (6 O)", "other_H_Å": 7.453, "Bader_charge_e": 0.55}, {"nearest_O_Å": 0.996, "next_O_Å": 1.7, "between_those_O_Å": 2.67, "nearest_O's_metals": "In at 2.19 Å (5 O), In at 2.20 Å (5 O), In at 2.62 Å (6 O)", "other_H_Å": 7.453, "Bader_charge_e": 0.61}], "from_the_chosen_site_Å": 6.1, "film's_change": {"furthest_move": "O by 0.79 Å", "move_over_0.5_Å": "1 O"}, "atoms_within_3.5_Å_xyz": "O 0.05 0.03 -0.67; In -0.49 -0.99 1.13; In -1.02 1.93 -0.51; In 2.02 0.84 -0.73; O -0.84 0.91 1.99; O -0.11 -2.72 -0.09; O 1.01 2.61 -0.30; In 0.70 -2.09 -1.89; O 1.43 -1.73 1.98; O -2.69 -1.17 0.79; O 2.60 -1.29 -1.10; O -3.03 1.39 0.00; H 0.75 0.78 -3.23", "its_own_atoms'_wavenumbers_cm⁻¹": [3677, 3113, 1155, 938, 931, 576, 437, 434, 313, 283, 263, 195], "formation_energy_eV": {"r²SCAN": -1.35, "HSE06": -0.9, "DD-PBE0": -0.92, "HISS": -0.95, "HSE06, relaxed": -0.9}, "to_add_for_a_free_energy_eV": {"against": "0.01 bar of H₂O", "100 °C": 0.83}, "lowest_form_of_the_other_sort": {"it_is": "a whole molecule", "its_anions": [{"atom": "O", "its_metals_(and_how_many_O_each_has)": "In at 2.18 Å (6 O), In at 2.52 Å (6 O)", "Bader_charge_e": -1.31}], "hydrogen": [{"nearest_O_Å": 1.046, "next_O_Å": 1.4, "between_those_O_Å": 2.44, "nearest_O's_metals": "In at 2.18 Å (6 O), In at 2.52 Å (6 O)", "other_H_Å": 1.681, "Bader_charge_e": 0.65}, {"nearest_O_Å": 1.012, "next_O_Å": 1.55, "between_those_O_Å": 2.56, "nearest_O's_metals": "In at 2.18 Å (6 O), In at 2.52 Å (6 O)", "other_H_Å": 1.681, "Bader_charge_e": 0.63}], "from_the_chosen_site_Å": 2.89, "film's_change": {"furthest_move": "In by 0.28 Å"}, "atoms_within_3.5_Å_xyz": "O 0.00 0.00 0.00; H -0.11 0.12 -1.00; H 0.81 0.57 0.33; In -1.95 0.29 0.94; O 1.72 1.48 0.90; In -0.15 -2.38 0.79; O -0.40 0.09 -2.52; O -2.01 -1.61 0.01; O 1.71 -1.58 1.48; O 2.25 -1.10 -1.48; O -1.48 2.36 1.12; O -1.36 -0.67 2.73; In -1.54 -1.75 -2.11; O 0.05 -2.96 -1.30; O -2.98 1.03 -0.87; In 2.02 0.55 -2.66; In 0.35 3.15 1.39", "its_own_atoms'_wavenumbers_cm⁻¹": [2754, 2183, 1652, 1136, 1049, 962, 472, 327, 249], "formation_energy_eV": {"r²SCAN": -0.85, "HSE06": -0.54, "DD-PBE0": -0.56, "HISS": -0.69, "HSE06, relaxed": -0.56}, "to_add_for_a_free_energy_eV": {"against": "0.01 bar of H₂O", "100 °C": 0.83}}}], "two_hydroxyls_over_the_whole_molecule_eV": {"r²SCAN": -0.5, "HSE06": -0.35, "DD-PBE0": -0.37, "HISS": -0.26, "HSE06, relaxed": -0.33}, "note_on_the_runs": "A run of rough relaxations has up to four, with the time of all and the steps of the longest.", "run_times": ["rough r²SCAN relaxations of a search, in our DFT code, 46 runs (180 to 183 atoms): 88 to 2,882 s each on 4 vCPUs (AMD EPYC, Intel Xeon).", "relaxations with a learned potential, and not DFT (183 atoms): 8 s on one shared H100.", "r²SCAN relaxation and single point, in our DFT code, 2 runs (183 atoms): 247 to 325 s each on 8 vCPUs (AMD EPYC, Intel Xeon).", "single points in HSE06, DD-PBE0, HISS, with the search for lower states, in our DFT code, 2 runs (183 atoms): 764 to 794 s each on 16 vCPUs (AMD EPYC 9R45).", "HSE06 relaxation and single point, in our DFT code, 2 runs (183 atoms): 460 to 487 s each on 16 vCPUs (AMD EPYC 9R45).", "r²SCAN force constants by finite differences, in our DFT code, 3 runs (180 to 183 atoms): 368 to 992 s each on 8 vCPUs (AMD EPYC, AMD EPYC 9755, Intel Xeon).", "the molecule H₂O in each method, with its modes, in our DFT code (3 atoms): 138 s on 8 vCPUs (AMD EPYC).", "rough r²SCAN relaxations of a search, in our DFT code (180 atoms): 66 s on 8 vCPUs (AMD EPYC).", "r²SCAN relaxation and single point, in our DFT code (180 atoms): 14 s on one H200.", "single points in HSE06, DD-PBE0, HISS, with the search for lower states, in our DFT code (180 atoms): 48 s on one H200.", "HSE06 relaxation and single point, in our DFT code (180 atoms): 25 s on one H200.", "single points in r²SCAN, HSE06, DD-PBE0, HISS, with the search for lower states, in our DFT code (180 atoms): 130 s on one H200.", "single points in HSE06, with the search for lower states, in our DFT code (180 atoms): 45 s on one H200."]}